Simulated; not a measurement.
{"formula": "YI4", "space_group": "C2/m", "property": "Bader charges", "method": {"name": "r²SCAN+rVV10, with Bader's analysis of the density", "program": "our DFT code", "known_error": "In our tests on over 100 crystals, our DFT code's and VASP's mean charges of an element differed by 0.01 e in the median, and by about 0.3 e at most, in perchlorates, where our DFT code's match a calculation with all the electrons."}, "notes": ["Sites are numbered by element in the order of the structure's list, and are given only where an element's atoms differ by 0.05 e or more.", "A Bader charge is not an oxidation state: in a salt it's usually smaller, and in an alloy it also counts how the atoms share the space.", "Our own script averages the atoms' charges, and gives any maximum of the density on a bond between two like atoms of a non-metal or metalloid to those atoms.", "The values leave out spin–orbit coupling.", "The remaining notes are on the crystal's structure and ground state.", "The gap of a halide in r²SCAN+rVV10 is typically 25 to 35% too narrow, by our tests.", "With spin–orbit coupling a gap in r²SCAN+rVV10 is usually too narrow, so it needn't be nearer the real one than the gap without."], "caution": "The crystal's structure or ground state is in some doubt; see the notes after the results.", "values": {"mean_charges_e": {"Y": 1.97, "I": -0.49}, "charges_of_unlike_sites_e": {"I1": -0.65, "I2": -0.01, "I3": -0.65}, "mean_basin_volumes_Å3": {"Y": 15.8, "I": 50.6}}, "structure": {"cell": {"a": 7.456, "b": 13.036, "c": 10.567, "beta": 104.24}, "sites": [["Y", "4g", 0, 0.1669, 0], ["I", "4i", 0.108, 0, 0.8325], ["I", "4i", 0.3154, 0, 0.4788], ["I", "8j", 0.1115, 0.3265, 0.8269]], "relaxed_in": "r²SCAN+rVV10", "starting_structure": "a calculated one from the Open Quantum Materials Database"}, "ground_state": {"method": "r²SCAN+rVV10", "program": "our DFT code", "energy_above_hull_meV_per_atom": 71, "magnetic_order": "none"}, "notes_on_the_results": {"notes": ["The basins leave out 12% of the cell, where the density is under 0.001 electrons per bohr³.", "The remaining notes are on the crystal's structure and ground state.", "The crystal's relaxation moved far from the starting structure."]}, "run_times": {"this_property": ["Our DFT code, r²SCAN+rVV10 single point with Bader charges (10 atoms, 81 k-points): 21 s on 16 vCPUs (Intel Xeon)."]}}